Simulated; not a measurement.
{"formula": "Rb2TlNi2F7", "space_group": "I4/mmm", "property": "magnetic ground state among collinear orders", "method": {"name": "r²SCAN+U (U = 2.4 eV on Ni)", "program": "dft", "known_error": "On oxides and halides with a U in our tests, it told rightly whether a magnet has a net moment or is an antiferromagnet in 158 of 184, missed measured ordered moments by 0.3 μB on average, and gave an order to 10 of 11 that really have none. Its competing phases and elements may have used any of our builds. Put on one zero, their energies agreed within 0.13 meV per atom in nine of ten, but about one magnetic run in fifty ended in another state."}, "notes": ["The moments are spins alone, and a site's is that within a sphere whose radius is about 0.4 of its atom's shortest bond.", "A label such as F2 counts that element's sites, in the structure's order.", "The values with spin–orbit coupling rest on a further run, with no atom moved and the spins started along c. All the others leave it out.", "In our tests on five chlorides and bromides, the gap in r²SCAN with a U was up to 1.5 eV too narrow. We have tested no fluoride, whose gap may be several eV too narrow."], "caution": "Some of these results are doubtful; see the notes after them.", "values": {"magnetic_order": "antiferromagnetic", "kind_of_order_is_decided_in_this_method": true, "net_moment_μB_per_formula_unit": 0.0, "site_moments_μB": {"Ni": [1.74, -1.74], "F2": [0.03, -0.03]}, "with_spin_orbit": {"sizes_of_spin_moments_μB": {"Ni": 1.74}}, "without_it_on_the_same_k_points": {"sizes_of_spin_moments_μB": {"Ni": 1.74}}, "list_of_orders": [{"order": "the ground state's order (spins opposed in all of the Ni–Ni pairs at 4.09 Å and half at 7.43 Å)", "energy_meV_per_magnetic_atom": -50}, {"order": "spins opposed in 4/5 of the Ni–Ni pairs at 4.09 Å and half at 7.43 Å", "energy_meV_per_magnetic_atom": -42}, {"order": "spins opposed in 3/5 of the Ni–Ni pairs at 4.09 Å and half at 7.43 Å", "energy_meV_per_magnetic_atom": -30}, {"order": "spins opposed in 2/5 of the Ni–Ni pairs at 4.09 Å and half at 7.43 Å", "energy_meV_per_magnetic_atom": -22}, {"order": "parallel spins", "energy_meV_per_magnetic_atom": 0}]}, "structure": {"cell": {"a": 4.092, "c": 21.898}, "sites": [["Rb", "4e", 0, 0, 0.1852], ["Tl", "2a", 0, 0, 0], ["Ni", "4e", 0, 0, 0.4063], ["F", "2b", 0, 0, 0.5], ["F", "4e", 0, 0, 0.3152], ["F", "8g", 0, 0.5, 0.0944]], "relaxed_in": "r²SCAN+U (U = 2.4 eV on Ni)", "starting_structure": "a calculated one from the Alexandria database"}, "ground_state": {"method": "r²SCAN+U", "program": "dft", "energy_above_hull_meV_per_atom": 17}, "notes_on_the_results": {"notes": ["By their coarse meshes of k-points, the list's energies can be several meV off.", "Spins are opposed in all of the Ni–Ni pairs at 4.09 Å and in none at 5.79 Å. The pairs that F bridges at over 140° are Ni–F–Ni at 4.09 Å (179 to 180°), all opposed.", "This is the lowest state found from nine collinear starts. The list's distances and energies, per Ni, are from rougher runs with fewer k-points, on the structure relaxed from parallel spins. With the full k-points, and relaxed only where that promised a gain, this state lies 50 meV per Ni below parallel spins. Relaxing this order promised next to no gain, so its structure is the one to which the parallel start relaxed. The list leaves out further states, from −9.2 up."]}}